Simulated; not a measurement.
{"formula": "MgS", "space_group": "F-43m", "property": "relaxed structure and ground state", "method": {"name": "PBE0", "program": "dft", "in_general": "The crystal is relaxed with density functional theory in a plane-wave PAW code, using PBE0, a hybrid functional with a quarter of exact exchange, with spin. DFT starts from a learned potential's guess (PET-MAD or PET-OMat) where that lies near the starting structure, and from the starting structure too where the guess goes far. A few collinear magnetic orders are tried wherever a moment survives, and the relaxation keeps the starting symmetry unless such an order lowers it. All this is at 0 K, for perfectly ordered crystals, without zero-point energy, spin–orbit coupling, a Hubbard U or long-range dispersion forces. Here r²SCAN relaxes each crystal first and searches its magnetic orders. PBE0 then relaxes it again on a coarser k-mesh, and its energy is corrected to the usual mesh by the change that r²SCAN shows between the two. In HSE06, where we tested it, that leaves an error of about 2 meV per atom in an insulator, and up to 20 in a metal. Where both functionals give a crystal no moments and a gap of over 0.15 eV, and r²SCAN shows that the coarser mesh displaces its structure, that is corrected in the same way."}, "values": {"volume_Å3_per_atom": 22.7, "density_g_per_cm3": 2.06, "formation_energy_eV_per_atom": -1.58, "band_gap_eV": 5.21, "least_direct_gap_eV": 5.21, "magnetic_order": "none"}, "structure": {"cell": {"a": 5.663}, "sites": [["Mg", "4a", 0, 0, 0], ["S", "4c", 0.25, 0.25, 0.25]], "relaxed_in": "PBE0", "starting_structure": "a calculated one from the Open Quantum Materials Database", "before_relaxation": {"space_group": "F-43m", "cell": {"a": 5.68}, "sites": [["Mg", "4a", 0, 0, 0], ["S", "4c", 0.25, 0.25, 0.25]]}}, "notes_on_the_results": {"notes": ["Relaxed MgS: space group F-43m, 2 atoms in the primitive cell, 22.70 Å³ per atom, 2.06 g/cm³", "Neighbours: Mg has 4 S at 2.45 Å [MgS₄ tetrahedron]. S has 4 Mg at 2.45 Å.", "Formation energy: −1.580 eV per atom, from hcp Mg (space group P6_3/mmc) and orthorhombic S₈ (space group Fddd).", "Magnetism: no moments.", "r²SCAN had relaxed the crystal to 22.70 Å³ per atom.", "Band gap (PBE0): 5.21 eV, direct, at Γ. On this structure r²SCAN's gap is 4.14 eV, and direct."]}, "run_times": {"this_calculation": ["r²SCAN single point, 3 runs (2 atoms): from 3 s (6×6×6 k-mesh, spin-polarised) to 5 s (9×9×9 k-mesh) on 4 vCPUs, summing to 11 s.", "r²SCAN relaxation (2 atoms, 6×6×6 k-mesh, 2 steps): 4 s on 4 vCPUs (Intel Xeon Platinum 8488C).", "PBE0 relaxation (2 atoms, 4×4×4 k-mesh, 2 steps): 4 s on 16 vCPUs (AMD EPYC).", "r²SCAN single point with band energies, 4 runs (2 atoms, 6×6×6 k-mesh): from 3 s (bands at 51 k-points) to 6 s (bands at 9 k-points) on 4 vCPUs, summing to 15 s.", "PBE0 single point with band energies (2 atoms, 5×5×5 k-mesh, bands at 2 k-points): 5 s on 16 vCPUs (AMD EPYC).", "Together these used 4.4 vCPU-minutes."]}}